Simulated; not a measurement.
{"formula": "ZnP2", "space_group": "Pna2_1", "property": "band gap under pressure", "method": {"name": "r²SCAN, from cells of slightly less and more volume with the shape and atoms relaxed, at 0 K", "program": "dft", "known_error": "In our tests of r²SCAN on nine mostly stiff crystals without moments, the gap's dE/d ln V was on average 1.0 eV from the measured one and its dE/dP 7 meV per GPa, though a soft crystal's error per GPa can be many times that."}, "notes": ["The remaining notes are on the crystal's structure and ground state.", "The gap in r²SCAN is typically 20 to 30% too narrow, by our tests."], "caution": "Some of these results are doubtful; see the notes after them.", "values": {"gap_slope_with_pressure_meV_per_GPa": -15.7, "gap_slope_with_log_volume_eV": 1.21, "least_direct_gap_slope_with_log_volume_eV": -0.02, "hydrostatic_bulk_modulus_GPa": 77.2}, "measured": ["Measured on ZnP2 (P43212): bulk modulus 62.91 GPa (listed as experimental).", "Measured on ZnP2 (P41212): bulk modulus 63.6 GPa (single crystal, ultrasonic velocities)."], "structure": {"cell": {"a": 9.228, "b": 5.108, "c": 5.005}, "sites": [["Zn", "4a", 0.1481, 0.0969, 0], ["P", "4a", 0.0034, 0.7414, 0.156], ["P", "4a", 0.132, 0.4306, 0.3354]], "relaxed_in": "r²SCAN", "starting_structure": "a calculated one from the Alexandria database"}, "ground_state": {"method": "r²SCAN", "program": "dft", "energy_above_hull_meV_per_atom": 0, "band_gap_eV": 1.66, "magnetic_order": "none"}, "notes_on_the_results": {"notes": ["With 2% less and more volume (steps of 0.02 in ln V), and the shape and atoms relaxed, the pressure changes by +1.61 and −1.47 GPa, which is a bulk modulus of 77.2 GPa. Each 1% of volume changes a by 0.33%, b by 0.32% and c by 0.35%.", "The r²SCAN gap changes by −25 meV when squeezed and by +23 meV when stretched, so dE/d ln V is 1.21 eV and dE/dP is −15.7 meV per GPa.", "The least direct gap changes by −1 meV when squeezed and by −1 meV when stretched, so its dE/d ln V is −0.02 eV and its dE/dP is 0.2 meV per GPa. The two sides differ, so that slope is rough.", "A slope of under 1 eV in the volume is within the method's error, so even its sign is unsure."]}, "run_times": {"this_property": ["r²SCAN relaxation in a fixed cell, 6 runs (12 atoms, 180 k-points): from 8 s (1 step) to 16 s (4 steps) on 16 vCPUs (AMD EPYC), summing to 76 s.", "r²SCAN single point with band energies, 3 runs (12 atoms, 48 k-points, bands at 40 k-points): 12 to 13 s each on 4 vCPUs (AMD EPYC), summing to 38 s.", "Together these used 23 vCPU-minutes."]}}